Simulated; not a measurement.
{"material": "amorphous SiO₂/largely crystalline HfO₂ with an oxide layer of 75% Lu and 25% Ge", "family": "dipole layers between amorphous silica and largely crystalline hafnia", "design": {"dopant": "Ge", "codopant": "Lu", "share": 75}, "added_cations_1e14_per_cm2": {"Ge": 1.81, "Lu": 5.44}, "method": "Learned potentials made this structure. NEP89 quenched the two films, and PET-MAD relaxed them, and then, with every mass set to 25 u, melted the middle of the stack at 5000 K, held it at 3200 K for 4.5 ps, cooled it to 1400 K in 9 ps and then to 100 K, and relaxed it. r²SCAN at 500 eV (PAW, Γ point, dipole correction) then relaxed it for up to 12 steps, towards 0.12 eV/Å. Atoms tagged 0 stayed where the potentials put them, and those tagged 2 moved as one body. The undoped stacks' and crystalline oxides' values were calculated beforehand in the DFT code, with the same PAW files. A threshold shift is the vacuum step of a blank, which is the same stack with a layer of HfO₂, less this stack's.", "check_against_measurements": "This method missed its check: for six elements, differences between mean shifts were 0.32 V off, where 0.25 was allowed and predicting no change gives 0.44. That supports a large change's direction, and not its size. The other quantities are unchecked. No measured shift was compared for Ge. No measured shift was compared for Lu.", "limits": "There is no silicon channel, gate metal or fixed charge, and the layer was put at the interface by hand. The potentials have no explicit long-range electrostatics. PET-MAD's energies favour large dipoles more than r²SCAN's do, so it probably exaggerates differences between layers. The slab's free faces can set its gap. The melt's height is fixed by an assumed volume for each oxide, which the added thickness mostly repeats.", "note": "This is one small glass. Its step scatters from glass to glass by 0.6 to 1.2 V, depending on the layer, so only the mean of many is a prediction. A state's shares are as the DFT code divides it among the atoms, and another division would give other shares.", "zero_of_the_shifts": "The blank only adds HfO₂ to HfO₂, which should shift nothing, yet its vacuum step lies 0.26 ± 0.05 V from that of the stack with no layer, for an unknown cause. So the zero of these shifts is unsure by about that much, and those from the blank were mostly more negative than the measured ones. This layer's mean shift is negative from the blank and positive from the stack with no layer, so the calculation doesn't show which way it moves a threshold.", "threshold_shift_of_all_cells_V": {"mean": -0.256, "standard_error": 0.082, "cells": 127, "mean_from_the_stack_with_no_layer": 0.015}, "r2SCAN": {"vacuum_step_hafnia_less_silica_eV": -2.089, "slab_gap_eV": 4.017, "highest_filled_state_shares": {"O": 0.86, "Si": 0.03, "Hf": 0.0, "Ge": 0.0, "Lu": 0.11}, "lowest_empty_state_shares": {"O": 0.4, "Si": 0.0, "Hf": 0.6, "Ge": 0.0, "Lu": 0.0}, "threshold_shift_V": 0.386, "largest_force_left_eV_per_angstrom": 0.118, "dopants": {"Ge": {"effective_coordination_number": 3.95, "oxygen_bond_angstrom": 1.764, "share_of_its_oxygens_on_Si": 0.38, "share_of_its_oxygens_on_Hf": 0.5}, "Lu": {"effective_coordination_number": 5.2, "oxygen_bond_angstrom": 2.212, "share_of_its_oxygens_on_Si": 0.65, "share_of_its_oxygens_on_Hf": 0.3}}, "Si_O_Si_bridges": 38, "oxygens_on_one_Si": 20, "O_O_bonds": 0}, "structure_from_the_learned_potentials": {"cell_angstrom": [10.5, 10.5, 29.0], "elements": "O O O O O Si Si Si Si O Si Si O O O O O O O O Si Si O O Si Si O O O O Si O O Si Si O O Si O O Si Si Si Si O Si O O O O O O Si Si O O O Si O O O O O Si O O O O O Si O O Hf O Hf Hf Hf Hf O O O O O O O O O O O Hf O O O O O O O O O O O O O O Hf Hf Hf O O O O O Hf Hf Hf O O O O O Hf Hf Hf Hf Hf Hf O Hf O Hf Hf O O O O O Hf Hf O O Hf O O O O Ge O O O O O O O Lu O O O Lu O Lu Lu Lu Lu O Ge", "tags": "011010011110010011100101011000111100001111111011100001110000000000111001221111211121211221222121121212211212212121211212122122221122111121222112111111111111111111111", "positions_angstrom": [[1.5, 6.109, 8.646], [10.409, 2.614, 11.553], [8.851, 8.816, 11.272], [9.453, 1.032, 5.319], [4.05, 7.663, 18.532], [4.208, 8.184, 6.324], [9.647, 2.476, 6.114], [8.835, 5.712, 13.801], [2.174, 0.259, 11.01], [3.468, 9.829, 10.664], [8.072, 4.77, 9.488], [3.072, 6.487, 8.513], [7.533, 4.379, 8.015], [10.293, 5.273, 13.35], [8.498, 3.562, 5.701], [2.8, 2.696, 7.638], [2.138, 1.441, 9.893], [1.881, 1.085, 17.753], [1.868, 4.697, 14.98], [9.347, 2.106, 7.677], [7.524, 4.675, 6.429], [2.0, 7.559, 16.573], [7.769, 8.031, 7.758], [5.118, 5.333, 11.868], [6.704, 9.218, 7.788], [0.04, 6.619, 8.948], [3.483, 7.2, 12.718], [3.265, 4.152, 5.554], [8.193, 6.123, 6.045], [9.105, 8.671, 5.518], [3.631, 5.973, 11.621], [5.844, 0.27, 11.177], [9.087, 0.889, 9.839], [2.577, 0.434, 13.941], [9.963, 10.041, 5.831], [0.976, 9.902, 5.311], [5.645, 8.907, 6.603], [2.952, 1.328, 8.503], [8.099, 1.612, 12.194], [0.357, 8.037, 12.846], [1.46, 4.709, 16.532], [10.406, 8.605, 11.357], [9.021, 2.149, 10.909], [6.535, 6.142, 11.738], [9.536, 5.432, 9.344], [2.338, 2.895, 6.082], [8.675, 7.269, 14.545], [3.559, 6.505, 10.082], [7.098, 5.839, 10.238], [3.351, 7.867, 7.677], [0.69, 3.065, 5.95], [9.98, 10.101, 7.453], [4.397, 5.188, 6.192], [4.935, 10.257, 9.984], [5.811, 9.124, 9.17], [1.978, 6.086, 17.385], [5.934, 4.643, 5.989], [2.359, 10.478, 5.926], [3.961, 5.355, 7.76], [3.424, 9.337, 5.504], [2.252, 0.192, 7.558], [2.692, 1.472, 5.332], [4.458, 0.77, 8.767], [8.807, 7.499, 6.651], [10.143, 7.243, 7.514], [4.354, 6.725, 5.577], [0.307, 7.573, 10.197], [8.182, 3.385, 10.294], [2.414, 4.99, 12.143], [9.003, 0.622, 8.234], [7.481, 0.161, 7.805], [2.47, 3.767, 17.44], [3.963, 5.006, 23.26], [5.113, 3.255, 23.685], [8.171, 8.326, 19.535], [0.143, 10.434, 17.942], [2.636, 8.562, 19.559], [10.205, 8.996, 14.671], [10.363, 3.264, 23.689], [1.372, 10.249, 19.964], [4.63, 5.041, 18.738], [1.872, 3.293, 19.998], [2.671, 3.262, 23.636], [10.45, 4.427, 16.899], [5.433, 5.006, 21.871], [10.083, 2.519, 14.475], [6.718, 6.673, 19.917], [5.432, 8.508, 21.868], [10.359, 10.264, 23.684], [3.364, 2.065, 16.663], [7.917, 10.262, 23.634], [7.959, 8.512, 21.677], [5.434, 1.509, 21.866], [9.357, 6.784, 19.891], [2.668, 10.259, 23.631], [6.492, 8.755, 18.19], [3.242, 7.614, 15.557], [2.712, 1.514, 21.676], [4.619, 0.338, 16.678], [2.71, 8.513, 21.672], [2.81, 1.839, 14.763], [5.11, 10.258, 23.681], [5.108, 6.756, 23.684], [6.879, 1.562, 18.043], [5.809, 3.384, 18.196], [1.298, 10.264, 22.158], [2.628, 1.402, 19.629], [7.961, 5.01, 21.679], [10.359, 6.761, 23.685], [9.321, 3.345, 19.777], [7.916, 6.765, 23.634], [0.743, 7.391, 15.545], [6.551, 3.258, 22.159], [8.293, 1.594, 19.554], [1.301, 3.265, 22.16], [8.267, 5.006, 15.218], [6.757, 3.256, 20.043], [7.963, 1.514, 21.678], [6.828, 10.418, 20.097], [7.92, 3.262, 23.636], [8.394, 5.044, 19.613], [3.96, 8.507, 23.257], [9.211, 8.511, 23.262], [5.552, 10.498, 18.492], [6.547, 6.758, 22.16], [9.214, 5.011, 23.263], [2.666, 6.763, 23.627], [3.966, 1.508, 23.26], [1.843, 6.714, 20.011], [5.735, 6.84, 18.109], [6.549, 10.26, 22.159], [0.182, 8.513, 21.872], [8.199, 6.964, 17.652], [7.56, 1.888, 14.997], [9.261, 10.037, 19.371], [5.103, 2.979, 16.324], [9.214, 1.513, 23.263], [2.676, 5.016, 19.311], [0.184, 1.517, 21.873], [2.712, 5.008, 21.674], [1.296, 6.762, 22.156], [9.729, 9.567, 16.482], [4.265, 2.081, 18.723], [0.182, 5.012, 21.87], [3.972, 10.147, 13.929], [7.815, 6.568, 16.023], [9.559, 1.6, 17.834], [1.352, 10.109, 14.558], [6.258, 7.644, 12.292], [2.261, 1.072, 12.451], [7.69, 5.494, 12.712], [6.064, 6.804, 16.003], [3.926, 10.19, 19.639], [7.254, 9.635, 12.236], [7.448, 4.482, 17.776], [6.448, 9.595, 14.27], [0.822, 9.92, 11.083], [4.869, 8.139, 14.159], [9.052, 10.291, 13.686], [1.703, 6.517, 13.717], [5.654, 0.86, 14.907], [1.091, 3.414, 13.052], [8.897, 3.132, 16.421], [1.661, 8.706, 17.706], [8.808, 1.517, 13.819]]}, "structure_after_r2SCAN": {"cell_angstrom": [10.5, 10.5, 29.0], "elements": "O O O O O Si Si Si Si O Si Si O O O O O O O O Si Si O O Si Si O O O O Si O O Si Si O O Si O O Si Si Si Si O Si O O O O O O Si Si O O O Si O O O O O Si O O O O O Si O O Hf O Hf Hf Hf Hf O O O O O O O O O O O Hf O O O O O O O O O O O O O O Hf Hf Hf O O O O O Hf Hf Hf O O O O O Hf Hf Hf Hf Hf Hf O Hf O Hf Hf O O O O O Hf Hf O O Hf O O O O Ge O O O O O O O Lu O O O Lu O Lu Lu Lu Lu O Ge", "tags": "011010011110010011100101011000111100001111111011100001110000000000111001221111211121211221222121121212211212212121211212122122221122111121222112111111111111111111111", "positions_angstrom": [[1.5, 6.109, 8.646], [10.392, 2.572, 11.519], [8.843, 8.753, 11.219], [9.453, 1.032, 5.319], [4.091, 7.572, 18.397], [4.208, 8.184, 6.324], [9.647, 2.476, 6.114], [8.869, 5.658, 13.689], [2.142, 0.224, 10.953], [3.435, 9.796, 10.615], [8.086, 4.758, 9.47], [3.072, 6.487, 8.513], [7.533, 4.379, 8.015], [10.324, 5.226, 13.238], [8.498, 3.562, 5.701], [2.8, 2.696, 7.638], [2.126, 1.44, 9.883], [1.936, 1.027, 17.626], [1.884, 4.625, 14.885], [9.347, 2.106, 7.677], [7.524, 4.675, 6.429], [2.0, 7.483, 16.46], [7.769, 8.031, 7.758], [5.149, 5.264, 11.816], [6.704, 9.218, 7.788], [0.038, 6.596, 8.932], [3.512, 7.128, 12.664], [3.265, 4.152, 5.554], [8.193, 6.123, 6.045], [9.105, 8.671, 5.518], [3.664, 5.908, 11.569], [5.796, 0.242, 11.19], [9.075, 0.864, 9.836], [2.572, 0.36, 13.876], [9.963, 10.041, 5.831], [0.976, 9.902, 5.311], [5.645, 8.907, 6.603], [2.952, 1.328, 8.503], [8.075, 1.591, 12.15], [0.384, 8.016, 12.788], [1.483, 4.632, 16.436], [10.402, 8.574, 11.31], [9.001, 2.132, 10.876], [6.553, 6.091, 11.684], [9.559, 5.394, 9.335], [2.338, 2.895, 6.082], [8.696, 7.226, 14.406], [3.593, 6.494, 10.062], [7.111, 5.847, 10.184], [3.351, 7.867, 7.677], [0.69, 3.065, 5.95], [9.98, 10.101, 7.453], [4.397, 5.188, 6.192], [4.911, 10.237, 9.971], [5.815, 9.119, 9.175], [1.988, 6.017, 17.274], [5.934, 4.643, 5.989], [2.359, 10.478, 5.926], [3.961, 5.355, 7.76], [3.424, 9.337, 5.504], [2.252, 0.192, 7.558], [2.692, 1.472, 5.332], [4.458, 0.77, 8.767], [8.807, 7.499, 6.651], [10.143, 7.243, 7.514], [4.354, 6.725, 5.577], [0.321, 7.529, 10.188], [8.167, 3.376, 10.282], [2.453, 4.919, 12.072], [9.003, 0.622, 8.234], [7.481, 0.161, 7.805], [2.522, 3.708, 17.329], [4.054, 4.931, 23.12], [5.204, 3.18, 23.545], [8.241, 8.242, 19.372], [0.194, 10.367, 17.829], [2.695, 8.487, 19.417], [10.208, 8.948, 14.593], [10.454, 3.19, 23.549], [1.44, 10.179, 19.836], [4.688, 4.971, 18.627], [1.949, 3.222, 19.873], [2.762, 3.188, 23.496], [10.481, 4.341, 16.822], [5.524, 4.931, 21.731], [10.109, 2.456, 14.409], [6.792, 6.599, 19.782], [5.523, 8.433, 21.728], [10.45, 10.189, 23.544], [3.415, 2.011, 16.553], [8.008, 10.187, 23.494], [8.05, 8.437, 21.537], [5.525, 1.434, 21.726], [9.429, 6.708, 19.73], [2.759, 10.185, 23.491], [6.52, 8.683, 18.088], [3.246, 7.535, 15.456], [2.803, 1.44, 21.536], [4.683, 0.3, 16.544], [2.801, 8.438, 21.532], [2.863, 1.774, 14.667], [5.201, 10.184, 23.541], [5.199, 6.682, 23.544], [6.946, 1.51, 17.902], [5.863, 3.317, 18.071], [1.389, 10.19, 22.018], [2.694, 1.328, 19.492], [8.052, 4.936, 21.539], [10.45, 6.686, 23.545], [9.386, 3.269, 19.642], [8.007, 6.69, 23.494], [0.735, 7.322, 15.449], [6.643, 3.184, 22.019], [8.355, 1.52, 19.414], [1.392, 3.19, 22.02], [8.317, 4.964, 15.114], [6.829, 3.18, 19.912], [8.054, 1.439, 21.538], [6.889, 10.373, 19.956], [8.011, 3.187, 23.496], [8.466, 4.963, 19.477], [4.052, 8.433, 23.117], [9.302, 8.436, 23.122], [5.617, 10.445, 18.355], [6.638, 6.683, 22.02], [9.305, 4.936, 23.123], [2.758, 6.688, 23.487], [4.057, 1.433, 23.12], [1.906, 6.644, 19.89], [5.784, 6.767, 17.985], [6.64, 10.185, 22.019], [0.273, 8.438, 21.732], [8.233, 6.926, 17.504], [7.584, 1.834, 14.915], [9.331, 9.961, 19.26], [5.142, 2.945, 16.214], [9.306, 1.439, 23.123], [2.735, 4.95, 19.178], [0.275, 1.442, 21.732], [2.803, 4.933, 21.534], [1.388, 6.687, 22.016], [9.732, 9.476, 16.419], [4.337, 2.008, 18.609], [0.273, 4.938, 21.73], [3.951, 10.056, 13.836], [7.844, 6.535, 15.88], [9.619, 1.53, 17.713], [1.353, 10.068, 14.544], [6.278, 7.582, 12.264], [2.22, 1.012, 12.407], [7.708, 5.412, 12.629], [6.089, 6.754, 15.874], [3.986, 10.115, 19.481], [7.255, 9.588, 12.171], [7.493, 4.426, 17.65], [6.464, 9.558, 14.212], [0.78, 9.909, 11.016], [4.892, 8.075, 14.092], [9.08, 10.247, 13.596], [1.71, 6.461, 13.622], [5.647, 0.845, 14.723], [1.128, 3.345, 12.983], [8.908, 3.072, 16.326], [1.691, 8.631, 17.594], [8.831, 1.47, 13.738]]}, "run_times": ["melt and quench of 2 cells with the learned potential PET-MAD, 64 runs (165 atoms): 2,014 to 6,081 s each on 4 vCPUs (AMD EPYC, Intel Xeon).", "r²SCAN relaxation, 128 runs (165 atoms): 111 to 1,196 s each on 16 vCPUs (AMD EPYC, Intel Xeon).", "HSE06 single point, 4 runs (165 atoms): 721 to 975 s each on 16 vCPUs (AMD EPYC, Intel Xeon)."]}